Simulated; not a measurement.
{"formula": "CoFeRh4S8", "space_group": "F-43m", "property": "relaxed structure and formation energy", "method": {"name": "r²SCAN", "program": "dft", "known_error": "On compounds other than oxides and halides in our tests, it missed measured formation enthalpies by 0.06 eV per atom and volumes by 1.6% on average. Its competing phases and elements may have used one too. Put on one zero, their energies agreed within 0.13 meV per atom in nine of ten, but about one magnetic run in fifty ended in another state."}, "notes": ["A learned potential took the relaxation's first steps, and DFT finished it. No distortion of lower symmetry was looked for, except any that an order of spins or orbitals brings, so the crystal may be unstable against one.", "The hull is built from a list of measured and predicted phases of these elements, in the same method. Most of those were relaxed by a learned potential and then loosely by DFT, which in a few left the potential's cell as it was.", "In our tests the cohesive energies of 22 transition metals missed by 0.4 eV per atom on average, and a compound carries its elements' errors in proportion.", "A label such as S1 counts that element's sites, in the structure's order.", "Our list of phases has no other structure of this formula, so none was compared.", "The relaxed crystal is itself among the listed phases, one from the Materials Project.", "r²SCAN's large moments can open a gap in a chalcogenide or pnictide of Fe, Co or Ni that is really a metal, as FeSe is, though a real gap may also be over twice as wide.", "r²SCAN can choose the wrong magnetic order, or give one to a crystal that really has none."], "caution": "Some of these results are doubtful; see the notes after them.", "structure": {"cell": {"a": 9.857}, "sites": [["Co", "4a", 0, 0, 0], ["Fe", "4c", 0.25, 0.25, 0.25], ["Rh", "16e", 0.625, 0.625, 0.625], ["S", "16e", 0.385, 0.385, 0.385], ["S", "16e", 0.8658, 0.8658, 0.8658]], "relaxed_in": "r²SCAN", "before_relaxation": {"source": "a calculated one from the Alexandria database", "space_group": "F-43m", "cell": {"a": 9.736}, "sites": [["Co", "4a", 0, 0, 0], ["Fe", "4c", 0.25, 0.25, 0.25], ["Rh", "16e", 0.6262, 0.6262, 0.6262], ["S", "16e", 0.3802, 0.3802, 0.3802], ["S", "16e", 0.8713, 0.8713, 0.8713]]}}, "values": {"formation_energy_eV_per_atom": -0.607, "energy_above_hull_meV_per_atom": 0, "cohesive_energy_eV_per_atom": 4.52, "band_gap_eV": 0.21, "gap_is_direct": false, "least_direct_gap_eV": 0.35, "density_g_per_cm3": 5.43, "volume_Å3_per_atom": 17.1, "magnetic_order": "ferrimagnetic", "kind_of_order_is_decided_in_this_method": true, "net_moment_μB_per_formula_unit": 1.0, "dimensions_of_bonding": 3, "is_polar": false, "nearest_neighbours_Å": {"Co–S": 2.29, "Fe–S": 2.3, "Rh–S": 2.37}, "neighbours": {"Co": "4 S at 2.29 Å [CoS₄ tetrahedron]", "Fe": "4 S at 2.30 Å [FeS₄ tetrahedron]", "Rh": "6 S (3 at 2.37 and 3 at 2.38 Å) [RhS₆ octahedron, angles 85 to 95°]", "S1": "1 Fe at 2.30 Å and 3 Rh at 2.37 Å", "S2": "1 Co at 2.29 Å and 3 Rh at 2.38 Å"}, "shortest_distances_of_other_pairs_Å": {"Rh–Rh": 3.48}, "lowest_mixture_of_other_formulas": [{"formula": "CoRh2S4", "space_group": "Fd-3m", "share_of_atoms": 0.5, "formation_energy_eV_per_atom": -0.61, "structure_is_from": "the Materials Project"}, {"formula": "Rh2S3", "space_group": "Pbcn", "share_of_atoms": 0.357, "formation_energy_eV_per_atom": -0.626, "structure_is_from": "the Materials Project"}, {"formula": "FeS", "space_group": "P4/nmm", "share_of_atoms": 0.143, "formation_energy_eV_per_atom": -0.55, "structure_is_from": "the Materials Project"}], "energy_above_that_mixture_meV_per_atom": 0}, "notes_on_the_results": {"notes": ["Through its 4 S, Co shares corners with 12 Rh. Through its 4 S, Fe shares corners with 12 Rh. Through its 6 S, Rh shares edges with 6 Rh, and corners with 3 Co and 3 Fe.", "The formation energy is relative to ferromagnetic fcc Co (lower in r²SCAN than its usual form), ferromagnetic bcc Fe, fcc Rh and orthorhombic S₈.", "A distortion to a lower symmetry strains the crystal by up to 0.2% and shifts atoms by up to 0.01 Å, which is averaged out in the structure that is given.", "The band gap runs from the top of the valence bands at L in the minority spin to the bottom of the conduction bands at X in the other. The least direct gap within one spin lies at a point near k = (1, 0.08, 0). Here k is in the reciprocal axes of the conventional cell."]}, "run_times": {"relaxation_and_ground_state": ["The learned potential PET-OMat, first guess at the structure, which DFT may not use (14 atoms): 9 s on 4 vCPUs (AMD EPYC).", "r²SCAN single point, 10 runs (14 atoms): from 13 s (4×4×4 k-mesh, spin-polarised) to 58 s (192 k-points, spin-polarised, light settings) on 4 vCPUs (AMD EPYC), summing to 5.2 min.", "r²SCAN single point, 5 runs (spin-polarised, light settings): from 52 s to 77 s (both of those: 28 atoms, 96 k-points) on 16 vCPUs (AMD EPYC), summing to 5.3 min.", "r²SCAN relaxation, 2 runs (14 atoms, 6×6×6 k-mesh, spin-polarised): 74 s (5 steps) and 2.0 min (9 steps) on 16 vCPUs (AMD EPYC).", "r²SCAN single point, 8 runs (14 atoms, spin-polarised): from 20 s (5×5×5 k-mesh, light settings) to 68 s (7×7×7 k-mesh) on 4 vCPUs (AMD EPYC), summing to 5.1 min.", "r²SCAN single point, 2 runs (28 atoms, 108 k-points, spin-polarised, light settings): 46 to 53 s each on 16 vCPUs (AMD EPYC).", "r²SCAN relaxation, 11 runs: from 14 s (14 atoms, 6×6×6 k-mesh, 6 steps) to 43 s (14 atoms, 7×7×7 k-mesh, spin-polarised, 5 steps) on 16 vCPUs (AMD EPYC), summing to 4.2 min.", "r²SCAN single point with band energies, 3 runs (14 atoms, 192 k-points, spin-polarised): from 17 s (bands at 12 k-points) to 26 s (bands at 60 k-points) on 16 vCPUs (AMD EPYC), summing to 63 s.", "Together these used 4.8 vCPU-hours."]}}